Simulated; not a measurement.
{"formula": "HfGeTe", "space_group": "P4/nmm", "property": "plasma frequency and Fermi velocity", "method": {"name": "r²SCAN", "program": "The DFT code and BoltzTraP2 26.3.1", "known_error": "In our tests on 28 metals, its plasma frequencies missed the measured ones by 13% in the median and were mostly too high, most of all in the magnets Fe and FeSn, at 1.7 and 2.6 times the measured."}, "notes": ["BoltzTraP2 interpolated the bands from 910 irreducible k-points. The sums over the Fermi surface are at 300 K, without spin–orbit coupling. The plasma frequency is Drude's, unscreened. All electrons are taken to have one mean free path λ, which isn't calculated. Correlations that make electrons heavier are left out."], "caution": "The crystal's structure or ground state is in some doubt; see the notes after the results.", "values": {"plasma_frequency_eV": 3.65, "rms_fermi_velocity_1e5_m_per_s": 7.82, "resistivity_times_mean_free_path_1e-16_ohm_m2": 31.0, "lowest_plasma_frequency_eV": 0.99, "highest_plasma_frequency_eV": 4.42, "resistivity_times_mean_free_path_along_best_axis_1e-16_ohm_m2": 21.5, "resistivity_times_mean_free_path_along_worst_axis_1e-16_ohm_m2": 244}, "structure": {"origin_choice": 2, "cell": {"a": 3.731, "c": 10.238}, "sites": [["Hf", "2c", 0.25, 0.25, 0.2075], ["Ge", "2a", 0.75, 0.25, 0], ["Te", "2c", 0.25, 0.25, 0.6617]], "relaxed_in": "r²SCAN", "starting_structure": "a measured one from the Crystallography Open Database"}, "ground_state": {"method": "r²SCAN", "program": "dft", "energy_above_hull_meV_per_atom": 0, "magnetic_order": "none"}, "notes_on_the_results": {"notes": ["The plasma frequency is 4.42 eV in the ab plane and 0.99 along c, with a root mean square of 3.65.", "The resistivity times λ is 21.5 × 10⁻¹⁶ Ω m² in the ab plane and 244 along c, with a harmonic mean of 31.0.", "The remaining notes are on the crystal's structure and ground state.", "The crystal's relaxation moved far from the starting structure.", "Its volume ends 12% larger and its cell's c ends 20% longer than in the measured structure from which it began, which is beyond the usual error."]}, "run_times": {"this_property": ["r²SCAN single point with band energies, 2 runs (6 atoms, 324 k-points): 11 s (bands at 60 k-points) and 18 s (bands at 164 k-points) on 4 vCPUs (AMD EPYC).", "r²SCAN single point with band energies, 5 runs (6 atoms, 324 k-points): from 10 s (bands at 320 k-points) to 14 s (bands at 910 k-points) on 16 vCPUs (AMD EPYC), summing to 56 s.", "BoltzTraP2, band interpolation and Boltzmann transport, 4 runs (6 atoms): from 5 s (3 bands, 60 irreducible k-points) to 9 s (4 bands, 910 irreducible k-points) on 4 vCPUs (AMD EPYC), summing to 26 s.", "Together these used 19 vCPU-minutes."]}}